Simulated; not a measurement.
{"material": "amorphous Ge₃₄Sb₁₅Te₅₁", "nominal_atomic_percent": {"Ge": 34.0, "Sb": 15.0, "Te": 51.0}, "how_its_cells_were_made": "A learned potential (a NEP) cooled 6 melts of about 100 atoms (starting temperature 1200 K) at 0.7 to 2.1 K/ps, under 0.3 GPa, and another, PET-MAD, annealed them. VASP, in r²SCAN+rVV10 without spin, then relaxed each glass's atoms and volume at 0 K. The melts were cooled under a load, which was chosen to bring six trial glasses near their measured densities. So fast a quench leaves more disorder than a real glass has, and the composition may really crystallise or unmix.", "cell": "Number 5 of 6. One cell's values scatter about the glass's.", "atoms_in_the_cell": {"Ge": 33, "Sb": 14, "Te": 49}, "structure": {"method": "A learned potential's quench, last relaxed in r²SCAN+rVV10 by our DFT code.", "cubic_cell_side_angstrom": 14.52, "positions_angstrom": {"Ge": [[11.28, 2.59, 1.87], [14.47, 5.62, 1.8], [1.78, 5.39, 6.03], [13.38, 14.46, 11.5], [1.14, 2.46, 2.65], [3.0, 7.81, 0.13], [7.51, 9.04, 6.84], [12.1, 7.49, 12.63], [11.43, 12.92, 6.28], [12.93, 5.56, 3.93], [9.31, 11.37, 9.07], [6.41, 1.14, 0.32], [4.75, 7.21, 9.56], [10.12, 3.8, 6.75], [7.96, 12.57, 1.95], [4.68, 4.49, 3.74], [7.75, 12.9, 7.93], [13.51, 11.35, 14.05], [6.63, 3.13, 4.64], [8.15, 0.73, 7.31], [11.73, 8.59, 9.81], [2.46, 10.26, 0.17], [9.91, 6.93, 1.03], [12.81, 12.51, 9.92], [12.1, 3.61, 12.59], [5.46, 4.61, 12.37], [3.67, 0.72, 11.21], [0.32, 1.87, 10.74], [13.19, 6.63, 7.39], [3.88, 6.83, 2.46], [3.03, 4.77, 11.8], [8.48, 2.04, 3.2], [6.26, 4.58, 0.19]], "Sb": [[2.57, 8.72, 7.26], [3.86, 11.26, 8.0], [11.07, 0.13, 0.43], [0.84, 14.03, 6.91], [6.08, 11.92, 11.79], [10.8, 11.27, 14.49], [13.92, 13.51, 2.7], [9.93, 7.54, 5.45], [11.45, 10.47, 2.64], [6.34, 3.58, 8.82], [5.34, 8.08, 13.36], [4.41, 11.43, 1.62], [2.09, 11.71, 12.42], [2.21, 10.08, 4.73]], "Te": [[10.78, 6.37, 8.45], [1.68, 6.88, 12.52], [0.39, 10.61, 1.76], [13.52, 4.09, 10.46], [6.51, 10.36, 0.07], [3.35, 12.71, 5.57], [14.23, 9.93, 11.96], [2.07, 2.38, 12.74], [9.83, 8.78, 13.41], [8.99, 2.41, 9.15], [8.42, 13.92, 14.1], [1.44, 7.07, 3.86], [10.36, 12.37, 11.18], [6.73, 6.82, 1.3], [10.34, 13.08, 3.16], [2.67, 3.05, 4.89], [11.19, 10.43, 7.54], [13.43, 3.27, 0.26], [12.72, 7.54, 0.91], [10.27, 5.42, 12.67], [13.24, 1.66, 3.81], [5.13, 7.47, 6.83], [7.01, 11.56, 5.86], [12.76, 8.09, 5.01], [2.06, 14.42, 2.54], [5.68, 13.61, 9.45], [5.98, 2.13, 11.59], [7.01, 5.83, 10.59], [13.8, 12.02, 5.17], [13.77, 4.24, 6.13], [1.26, 12.07, 8.89], [3.21, 4.98, 9.18], [1.88, 1.78, 8.68], [4.26, 3.34, 1.34], [10.32, 5.05, 3.87], [6.54, 0.13, 2.95], [4.39, 13.6, 13.42], [4.04, 9.95, 11.15], [11.08, 1.24, 12.14], [9.88, 1.26, 5.49], [7.72, 9.38, 9.52], [4.74, 9.3, 3.57], [5.74, 1.39, 6.51], [12.59, 0.1, 8.12], [14.32, 8.12, 9.34], [14.51, 13.92, 13.81], [7.63, 4.94, 6.38], [9.07, 8.98, 2.97], [8.34, 3.09, 0.16]]}}, "density": {"method": "The volume that VASP's r²SCAN+rVV10 gave after the learned potential's quench.", "known_error": "It was about 4% under the measured density in 32 chalcogenide glasses and films.", "g_per_cm3": 5.62}, "thermal_conductivity": {"method": "Calculated by the harmonic theory of Allen and Feldman, in r²SCAN+rVV10 without spin, by our plane-wave PAW DFT code. That relaxed the cell's atoms again at its volume, to 0.003 eV/Å, and found its force constants by perturbation theory, at 300 eV and Γ. They were interpolated to 4×4×4 wavevectors. The long-ranged forces of the Born charges are left out in this cell, where the filled and empty levels at that k-point, which may be a defect's, lie within 0.5 eV, and the levels there are smeared by 0.05 eV. A mode's diffusivity sums its couplings to the others by the heat flux, and we gave that sum's delta function a Gaussian's standard deviation of 0.32 meV, which is four spacings of the lower half of the modes. The modes have Bose–Einstein statistics, and the structure is frozen at every temperature. Anharmonicity, the long free paths of sound waves, any electrons' heat and a film's interfaces are left out.", "known_error": "It usually reads low, and it failed its check on changes. For about 35 chalcogenide glasses and films at room temperature, it gave a median of about 0.75 of the measured value, and 0.6 to 1.15 for eight in ten. Most bulk selenides read about 0.7, as did Ge₂Sb₂Te₅, the best-measured film, while one laboratory's films and two Te-rich glasses mostly read high. It followed the changes among bulk Ge–Ga–Se glasses, but among like tellurides it did worse than assuming none. Other temperatures are unchecked, and many such glasses soften or crystallise below 600 K.", "at_300_k_w_per_m_k": 0.159, "along_x_y_and_z_at_300_k_w_per_m_k": [0.146, 0.17, 0.161], "by_temperature_w_per_m_k": {"100 K": 0.148, "150 K": 0.155, "200 K": 0.157, "250 K": 0.158, "300 K": 0.159, "400 K": 0.16, "500 K": 0.16, "600 K": 0.16}}, "notes_on_the_results": {"remarks": ["2 of the 6 melts showed Bragg peaks at first, and ended amorphous only when cooled again, faster."]}, "run_times": ["r²SCAN+rVV10 relaxation, perturbation theory and Allen–Feldman sums in our DFT code (96 atoms): 1,115 s on 16 vCPUs (AMD EPYC)."]}